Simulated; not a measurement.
{"formula": "HfSe2", "space_group": "P-3m1", "property": "point defect", "of": {"defect": "O on Se's site"}, "method": {"name": "HSE06 supercell at one k-point, with the atoms relaxed from where r²SCAN+rVV10 left them after a search in PBEsol, and corrected for its size, with r²SCAN+rVV10's changes of energy in a larger supercell of 108 atoms", "program": "VASP 6.6.1, with our DFT code for the band gap and the permittivities, and pydefect 0.10.1 for the correction", "known_error": "This sort of defect wasn't checked systematically, but donors' levels deeper than 0.1 eV were 0.3 eV from measured ones on average, and anion vacancies' 0.5 eV; those tests had no larger supercell and no relaxation in the hybrid."}, "notes": ["Charges from +2 to −2 were calculated, in a supercell of 54 atoms whose images lie 11.3 Å apart. There, at one mean-value k-point, away from Γ, VASP relaxed 17 defect structures with PBEsol, and then, with r²SCAN+rVV10, the best at each charge that the defect held. A relaxation stops, often at its first step in the second functional, once it is predicted to gain under 4 meV more in the first or 8 meV in the second, and that gain is counted. One that runs out of steps may have up to 50 meV left. The size correction (after Kumagai and Oba) uses a static permittivity of 6 to 44 by axis.", "An electron that might trap itself beside it wasn't sought. Only the nearest neighbours are listed, so longer bonds may be left out.", "The remaining notes are on the crystal's structure and ground state.", "With spin–orbit coupling a gap in r²SCAN+rVV10 is usually too narrow, so it needn't be nearer the real one than the gap without."], "caution": "The crystal's structure or ground state is in some doubt; see the notes after the results.", "values": {"host_band_gap_eV": 1.17, "stable_charges": [0], "transition_levels": []}, "structure": {"cell": {"a": 3.752, "c": 6.207}, "sites": [["Hf", "1a", 0, 0, 0], ["Se", "2d", "1/3", "2/3", 0.2511]], "relaxed_in": "r²SCAN+rVV10", "starting_structure": "a calculated one from the Materials Project"}, "ground_state": {"method": "r²SCAN+rVV10", "program": "our DFT code", "energy_above_hull_meV_per_atom": 0, "magnetic_order": "none"}, "notes_on_the_results": {"notes": ["VASP then relaxed the perfect cell and two of the defect's structures in HSE06, on the same lattice but without dispersion forces. The perfect cell's atoms moved by up to 0.01 Å, which gained 0.02 eV, and the defect's structures were given the same moves beforehand. The valence-band top is the perfect cell's highest level, moved by r²SCAN's step from its k-point to the true top. The gap of 1.17 eV is HSE06's by our DFT code on r²SCAN's structure, plus the 0.01 eV by which relaxing widened it at the cell's k-point. These values leave out spin–orbit coupling, which narrows the ground state's gap by 0.18 eV.", "With r²SCAN+rVV10, VASP also relaxed the states that are stable or nearly so in a larger supercell, of 108 atoms whose images lie 14.4 Å apart, and corrected them likewise. That changed their energies by 0.00 eV at 0. HSE06 wasn't run in that cell, and its energies at those charges are given the same changes.", "The defect is neutral at every Fermi level, with no level found in the gap. No positive state was found to be stable in the gap. No negative state was found to be stable in the gap.", "Counting from the valence-band top, the study from r²SCAN+rVV10's energies, in HSE06's gap of 1.16 eV on r²SCAN's structure, has no level in the gap.", "At a charge of 0, it has 3 Hf at 2.10 Å, where Se had 3 Hf at 2.66 Å, and lies 0.9 Å off the site.", "The defect's own relaxation in HSE06 gained 0.09 eV at +2 and 0.00 eV at 0.", "The remaining notes are on the crystal's structure and ground state.", "At its size, the gap in r²SCAN+rVV10 is typically 20 to 40% too narrow, by our tests, and can be under half the real one."]}, "run_times": {"this_property": ["Our DFT code, r²SCAN single point, 2 runs (3 atoms): 5 s (144 k-points) and 8 s (600 k-points) on 4 vCPUs (AMD EPYC).", "Our DFT code, r²SCAN single point with band energies, 4 runs (3 atoms): from 5 s (320 k-points, bands at 15 k-points) to 7 s (320 k-points, bands at 207 k-points) on 4 vCPUs (AMD EPYC), summing to 23 s.", "Our DFT code, HSE06 single point with band energies (3 atoms, 243 k-points, bands at 4 k-points): 40 s on 16 vCPUs (AMD EPYC).", "Our DFT code, r²SCAN DFPT Γ-point phonons, permittivity and Born charges with their ground state (3 atoms, 243 k-points, 1,125-point k-mesh for the density and further k-points of its own for the field's response): 58 s on 4 vCPUs (AMD EPYC).", "pydefect, finite-size charge corrections, 17 runs: 2 to 3 s each on 4 vCPUs, summing to 37 s.", "Its runs, timed or not, include those on the perfect crystal, and the semilocal search for the defect's structures."]}}